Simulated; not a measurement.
{"formula": "TaVCoPt", "space_group": "Pmmm", "property": "relaxed structure and formation energy", "method": {"name": "r²SCAN", "program": "dft", "known_error": "On magnetic metals in our tests, it missed measured formation enthalpies by 0.08 eV per atom and volumes by 2% on average. Its competing phases and elements may have used any of our builds. Put on one zero, their energies agreed within 0.13 meV per atom in nine of ten, but about one magnetic run in fifty ended in another state."}, "notes": ["A learned potential took the relaxation's first steps, and DFT finished it. No distortion of lower symmetry was looked for, except any that an order of spins or orbitals brings, so the crystal may be unstable against one.", "The values with spin–orbit coupling rest on a further run, with no atom moved and the spins started along c. All the others leave it out.", "The hull is built from a list of measured and predicted phases of these elements, in the same method. Most of those were relaxed by a learned potential and then loosely by DFT, which in a few left the potential's cell as it was.", "In our tests the cohesive energies of 22 transition metals missed by 0.4 eV per atom on average, and a compound carries its elements' errors in proportion.", "The states at the Fermi level are averaged over about 0.1 eV.", "Our list of phases has no other structure of this formula, so none was compared.", "r²SCAN puts the magnetic metals Cr, Fe and Co too low in energy beside many of their compounds, so one that has been made can seem unstable, most of all where that element is among its competing phases. In our tests, the formation energies of CoSb, Co₂P, Zr₂Co, HfCo₂, FeGe, FeSi and Cr₃Si lay about 0.1 to 0.2 eV per atom above measured ones, but those of Pt's alloys with Cr or Fe (CrPt₃, FePt, FePt₃ and Fe₃Pt) lay about as far below.", "r²SCAN can give a metal moments that are too large, or that the real one lacks, and can choose the wrong order."], "caution": "Some of these results are doubtful; see the notes after them.", "structure": {"cell": {"a": 3.801, "b": 3.82, "c": 3.908}, "sites": [["Ta", "1a", 0, 0, 0], ["V", "1d", 0.5, 0, 0.5], ["Co", "1f", 0.5, 0.5, 0], ["Pt", "1g", 0, 0.5, 0.5]], "relaxed_in": "r²SCAN", "before_relaxation": {"source": "a calculated one from the Alexandria database", "space_group": "Pmmm", "cell": {"a": 3.732, "b": 3.883, "c": 3.919}, "sites": [["Ta", "1a", 0, 0, 0], ["V", "1d", 0.5, 0, 0.5], ["Co", "1f", 0.5, 0.5, 0], ["Pt", "1g", 0, 0.5, 0.5]]}}, "values": {"formation_energy_eV_per_atom": -0.375, "energy_above_hull_meV_per_atom": 67, "cohesive_energy_eV_per_atom": 6.13, "band_gap_eV": 0.0, "states_at_fermi_level_per_eV_per_atom": 0.54, "unenhanced_sommerfeld_coefficient_mJ_per_K2_per_mol_of_atoms": 1.28, "density_g_per_cm3": 14.22, "volume_Å3_per_atom": 14.19, "magnetic_order": "antiferromagnetic", "kind_of_order_is_decided_in_this_method": true, "net_moment_μB_per_formula_unit": 0.0, "formation_energy_with_spin_orbit_eV_per_atom": -0.382, "band_gap_with_spin_orbit_eV": 0.0, "states_at_fermi_level_with_spin_orbit_per_eV_per_atom": 0.55, "dimensions_of_bonding": 3, "is_polar": false, "nearest_neighbours_Å": {"Ta–Co": 2.69, "V–Pt": 2.69}, "neighbours": {"Ta": "4 Co at 2.69 Å, 4 V at 2.73 Å and 4 Pt at 2.73 Å [cuboctahedron]", "V": "4 Pt at 2.69 Å, 4 Ta at 2.73 Å and 4 Co at 2.73 Å [cuboctahedron]", "Co": "4 Ta at 2.69 Å, 4 Pt at 2.73 Å and 4 V at 2.73 Å [cuboctahedron]", "Pt": "4 V at 2.69 Å, 4 Co at 2.73 Å and 4 Ta at 2.73 Å [cuboctahedron]"}, "shortest_distances_of_other_pairs_Å": {"Ta–Ta": 3.8, "V–V": 3.8, "Co–Co": 3.8, "Pt–Pt": 3.8}, "lowest_mixture_of_other_formulas": [{"formula": "TaCo", "space_group": "Pm-3m", "share_of_atoms": 0.5, "formation_energy_eV_per_atom": -0.207, "structure_is_from": "the Materials Project"}, {"formula": "VPt", "space_group": "Pmma", "share_of_atoms": 0.5, "formation_energy_eV_per_atom": -0.678, "structure_is_from": "the Materials Project"}], "energy_above_that_mixture_meV_per_atom": 67}, "notes_on_the_results": {"notes": ["The formation energy is relative to bcc Ta, bcc V, ferromagnetic fcc Co (lower in r²SCAN than its usual form) and fcc Pt.", "In its magnetic order, a distortion shifts atoms by up to 0.04 Å, which is averaged out in the structure that is given."]}, "run_times": {"relaxation_and_ground_state": ["The learned potential PET-OMat, first guess at the structure, which DFT may not use (4 atoms): 9 s on 4 vCPUs (AMD EPYC).", "r²SCAN single point, 26 runs: from 7 s (4 atoms, 588 k-points, light settings) to 51 s (8 atoms, 294 k-points, spin-polarised, light settings) on 4 vCPUs (AMD EPYC), summing to 8.4 min.", "r²SCAN single point, 7 runs (spin-polarised): from 11 s (8 atoms, 7×7×7 k-mesh, light settings) to 76 s (16 atoms, 1,008 k-points) on 16 vCPUs (AMD EPYC), summing to 3.9 min.", "r²SCAN relaxation, 11 runs (spin-polarised): from 12 s (4 atoms, 640 k-points, 5 steps) to 71 s (8 atoms, 2,016 k-points, 4 steps) on 16 vCPUs (AMD EPYC), summing to 6.2 min.", "r²SCAN single point (8 atoms, 7×7×7 k-mesh, spin-polarised, light settings): 29 s on 16 vCPUs (AMD EPYC).", "r²SCAN single point, 2 runs (4 atoms, spin-polarised): 28 s (150 k-points) and 44 s (588 k-points, light settings) on 4 vCPUs (AMD EPYC).", "r²SCAN single point with band energies (16 atoms, 1,008 k-points, bands at 166 k-points, spin-polarised): 92 s on 16 vCPUs (AMD EPYC).", "r²SCAN single point with density of states (16 atoms, 108 k-points, 864-point k-mesh for the density of states, spin-polarised): 34 s on 16 vCPUs (AMD EPYC).", "r²SCAN+SOC single point with density of states (16 atoms, 108 k-points, 864-point k-mesh for the density of states): 1.9 min on 16 vCPUs (AMD EPYC).", "Together these used 4.5 vCPU-hours."]}}